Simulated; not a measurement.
{"formula": "CuMnO2", "space_group": "C2/m", "property": "lattice thermal conductivity", "of": {"temperature_K": 600}, "method": {"name": "the phonons' Boltzmann equation with three-phonon, four-phonon and isotope scattering but none by spins, and wave-like tunnelling between branches, on forces from r²SCAN+U", "program": "The DFT code, phono3py 4.13 and FourPhonon 1.3, with our own scripts for the force constants", "known_error": "In our test of r²SCAN near 300 K on 7 crystals with such strongly damped phonons, it was typically a factor of 1.4 from the measured value, and mostly too low. None of those was a metal or a magnet, or held hydrogen."}, "notes": ["The crystal is taken as perfectly ordered, and any mixing of its elements on one kind of site, as in a solid solution, would usually lower the conductivity, and greatly if their masses differ widely.", "The conductivity is a mean over directions, for the perfect lattice as it is at 0 K, whether or not that survives to this temperature.", "The force constants were fitted to the forces in 140 randomly displaced supercells, with Born charges found by perturbation theory with PBEsol+U, on the crystal as relaxed in that, with a U of 3.9 eV on Mn.", "The strongest bonds set the cubic forces' share, which says little of a loosely held atom.", "The carriers' medians are weighted by the heat that each mode carries, and that of the free path needn't be the product of the other two. These medians follow whichever modes still carry the heat, so more scattering can raise them.", "The carriers' speed along a direction is only its part that way, and the figures that name no direction are of the mean.", "Branches are counted from the lowest at each wavevector.", "The phonons' mesh has 3,762 wavevectors, and a listed mode's share of the heat is that of all its equivalent wavevectors together. The modes nearest Γ also stand for the longer waves that the mesh misses, so their shares, and those of the lowest frequencies, depend on the mesh. The four-phonon rates are sampled at random, so the lifetime and share of a mode that is scattered mostly that way can be far off.", "Tunnelling between branches is in the conductivity, and is left out of the shares of the heat and of the medians.", "The grains' walls are taken to scatter every phonon. The values by axis within one grain have the bulk crystal's tunnelling.", "The heat capacity and the diffusivity too are the vibrations' alone.", "Wavevectors q are in the reciprocal axes of the conventional cell.", "The remaining notes are on the crystal's structure and ground state.", "In our tests on oxides, the gap in r²SCAN with a U missed measured ones by 0.5 eV on average, and was about as often too wide as too narrow.", "r²SCAN+U can choose the wrong magnetic order, or give one to a crystal that really has none."], "caution": "Some of these results are doubtful; see the notes after them.", "values": {"conductivity_W_per_m_K": 9.8, "conductivity_by_axis_W_per_m_K": {"a": 4.5, "b": 11, "c": 13}, "principal_conductivities_W_per_m_K": [4.5, 11, 14], "isotopically_pure_conductivity_W_per_m_K": 9.9, "conductivity_in_100_nm_grains_W_per_m_K": 6.5, "conductivity_by_axis_within_one_100_nm_grain_W_per_m_K": {"a": 3.0, "b": 8.2, "c": 8.3}, "frequency_below_which_heat_is_carried_in_100_nm_grains_cm-1": {"50%": 125, "90%": 333}, "percent_of_heat_by_the_lowest_three_branches_in_100_nm_grains": 57, "lattice_thermal_diffusivity_mm2_per_s": 3.0, "isochoric_heat_capacity_MJ_per_m3_K": 3.33, "heat_carriers": {"median_free_path_nm": 25, "median_speed_km_per_s": 3.6, "median_lifetime_ps": 6.3, "percent_of_heat_capacity_that_carries_half_the_heat": 1.0}, "heat_carriers_along_the_best_direction": {"median_speed_km_per_s": 3.6, "median_lifetime_ps": 8.6, "percent_of_heat_capacity_that_carries_half_the_heat": 0.36}, "heat_carriers_along_the_worst_direction": {"median_speed_km_per_s": 2.0, "median_lifetime_ps": 10, "percent_of_heat_capacity_that_carries_half_the_heat": 0.38}, "frequency_below_which_heat_is_carried_cm-1": {"50%": 69, "90%": 253}, "percent_of_heat_by_frequency_cm-1": {"0 to 50": 38, "50 to 100": 21, "100 to 150": 14, "150 to 200": 11, "200 to 250": 5, "250 to 300": 3, "300 to 350": 1, "350 to 400": 2, "over 400": 5}, "percent_of_heat_by_branch": {"1": 29, "2": 20, "3": 22, "4": 9, "5": 9, "6": 4, "7 to 12": 7}, "modes_that_carry_the_most_heat": [{"branch": 1, "at": "q = (1/11, 0, 0)", "equivalent_wavevectors": 2, "frequency_cm-1": 13, "speed_km_per_s": 5.1, "lifetime_ps": 340, "percent_of_heat": 7.1}, {"branch": 1, "at": "q = (1/11, 1/19, 0)", "equivalent_wavevectors": 4, "frequency_cm-1": 21, "speed_km_per_s": 4.0, "lifetime_ps": 100, "percent_of_heat": 2.6}, {"branch": 1, "at": "q = (0, 1/19, 0)", "equivalent_wavevectors": 2, "frequency_cm-1": 15, "speed_km_per_s": 2.5, "lifetime_ps": 330, "percent_of_heat": 1.9}, {"branch": 2, "at": "q = (1/11, 0, 0)", "equivalent_wavevectors": 2, "frequency_cm-1": 14, "speed_km_per_s": 2.6, "lifetime_ps": 310, "percent_of_heat": 1.8}, {"branch": 1, "at": "q = (2/11, 1/19, 0)", "equivalent_wavevectors": 4, "frequency_cm-1": 31, "speed_km_per_s": 4.2, "lifetime_ps": 65, "percent_of_heat": 1.4}, {"branch": 1, "at": "q = (2/11, 0, 0)", "equivalent_wavevectors": 2, "frequency_cm-1": 27, "speed_km_per_s": 4.7, "lifetime_ps": 98, "percent_of_heat": 1.4}, {"branch": 2, "at": "q = (0, 0, 1/9)", "equivalent_wavevectors": 2, "frequency_cm-1": 16, "speed_km_per_s": 2.5, "lifetime_ps": 220, "percent_of_heat": 1.3}, {"branch": 2, "at": "q = (0, 1/19, 0)", "equivalent_wavevectors": 2, "frequency_cm-1": 17, "speed_km_per_s": 2.9, "lifetime_ps": 150, "percent_of_heat": 1.2}], "heat_capacity_weighted_anharmonic_linewidth_percent_of_frequency": 4.9, "that_linewidth_without_four_phonon_scattering_percent": 2.5, "cubic_forces_at_classical_thermal_displacements_percent_of_harmonic": 26, "four_phonon_percent_of_heat_carrying_phonons_scattering": 22, "tunnelling_percent_of_conductivity": 2}, "structure": {"cell": {"a": 5.617, "b": 2.895, "c": 5.87, "beta": 103.99}, "sites": [["Cu", "2a", 0, 0, 0], ["Mn", "2d", 0, 0.5, 0.5], ["O", "4i", 0.0937, 0, 0.3197]], "relaxed_in": "r²SCAN+U (U = 1.7 eV on Mn)", "starting_structure": "a calculated one from the Materials Project"}, "ground_state": {"method": "r²SCAN+U", "program": "dft", "energy_above_hull_meV_per_atom": 0, "magnetic_order": "antiferromagnetic"}, "notes_on_the_results": {"notes": ["The direction of the lowest principal value lies 3° from a.", "The forces are those of the antiferromagnetic state that was calculated, at 0 K. Its spins or orbitals then have less symmetry than the crystal, so the fit averages the force constants over their domains, and misses the harmonic forces by 2.0%. Heat that the spins carry is left out, and so is their scattering of phonons. That scattering would lower the lattice's part, above all where the spins are disordered. In our test at 300 K, MnF₂, MnO and MnTe, and NiO and Fe₂O₃ with a U, came out at 0.7 to 1.4 times their measured conductivities, but Cr₂O₃ at 3.4 times.", "The conductivity would be 39% higher without four-phonon scattering, and 1% lower in the relaxation-time approximation.", "Our own correction for the longest sound waves, which phono3py's mesh samples poorly, gives 11% of the conductivity.", "Tunnelling isn't calculated again for the mean values without four-phonon scattering, with one isotope of each element and in grains, but is held at 0.24 W/(m K).", "By the fitted force constants, the lowest optical mode at Γ is 127 cm⁻¹, moving the atoms mostly along a, with 55% of its kinetic energy on Cu and 40% on Mn; and the lowest mode of the waves that double the cell, at q = (0, 0, 1/2), is 47 cm⁻¹, moving the atoms mostly along a, with 67% of its kinetic energy on Mn and 33% on O.", "At 600 K its phonons are strongly damped. Heat then also shifts their frequencies, which is left out, and can change the value by a third or more.", "A separate calculation of its harmonic spectrum, by frozen waves, found no imaginary mode at its own wavevectors.", "The remaining notes are on the crystal's structure and ground state.", "In its magnetic order, a distortion strains the crystal by up to 0.3%, which is averaged out in the structure that is given."]}, "run_times": {"this_property": ["Drawing of randomly displaced supercells: 3 s on 4 vCPUs (Intel Xeon).", "r²SCAN+U single point, 130 runs (spin-polarised): from 13 s (24 atoms, 3×3×3 k-mesh) to 56 s (40 atoms, 12 k-points) on 16 vCPUs, summing to 56 min.", "r²SCAN+U single point, 14 runs (24 atoms, 18 k-points, spin-polarised): 34 to 45 s each on 4 vCPUs (AMD EPYC), summing to 9.3 min.", "PBEsol+U single point, 4 runs (8 atoms, spin-polarised): from 8 s (60 k-points, light settings) to 17 s (112 k-points) on 4 vCPUs (AMD EPYC), summing to 42 s.", "PBEsol+U single point, 2 runs (8 atoms, spin-polarised): 17 s (420 k-points) and 20 s (480 k-points) on 16 vCPUs (AMD EPYC).", "PBEsol+U search for the lowest filling of the orbitals, 2 runs (8 atoms, 32 k-points, spin-polarised, light settings): 4 to 5 s each on 4 vCPUs (AMD EPYC).", "PBEsol+U relaxation (8 atoms, 216 k-points, spin-polarised, 5 steps): 20 s on 16 vCPUs (AMD EPYC).", "PBEsol+U single point with band energies, 3 runs (8 atoms, 420 k-points, spin-polarised): from 12 s (bands at 83 k-points) to 24 s (bands at 747 k-points) on 16 vCPUs (AMD EPYC), summing to 48 s.", "PBEsol+U DFPT permittivity and Born charges with their ground state (8 atoms, 240 k-points, 480-point k-mesh for the field's response in a reduced basis, 896-point k-mesh for the sum of the electric susceptibility, spin-polarised): 3.7 min on 16 vCPUs (AMD EPYC).", "phono3py and FourPhonon, phonon Boltzmann transport with three-phonon scattering and randomly sampled four-phonon processes, after a fit of force constants to given forces (4 atoms, 3,762 three-phonon q-points): 8.5 min on 16 vCPUs (AMD EPYC).", "Together these used 19 vCPU-hours."]}}